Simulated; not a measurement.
{"title": "The resistivity that dilute Cl adds to Ru", "method": "Plane-wave PAW DFT in our DFT code, at 570 eV with a Fermi–Dirac smearing of 0.1 eV. In a small cell of 72 sites, r²SCAN relaxed each defect from one or more shaken starts with no symmetry, and the lowest end was searched for lower electronic and magnetic states in each functional but LAK, which is run without spin, and only where r²SCAN finds no moment. A moment that gains under 0.01 eV is dropped. That form, and up to two within 0.2 eV of it, were then relaxed with their symmetry held in a large cell of 216 sites at the crystal's own lattice, which chose between them. The resistivity is that of a lone defect in the infinite metal, to all orders in the large cell's self-consistent potential (on 3×3×3 k-points), and is averaged over its equivalent sites and orientations. One at.% is one defect for each 100 of the crystal's atoms. PBEsol, RPBE and LAK take the same structure, scaled to their own volume of the crystal. It's the cold, dilute limit, with no phonons, clusters or Kondo effect, and with no spin–orbit coupling unless that is named.", "our tests": "In our r²SCAN tests on about ten symmetric defects in six good metals, a denser mesh or a smearing of 0.04 eV changed the resistivity by at most 2%, and a cell of half the size by at most 4% (or 5% for one very weak scatterer). On 28 impurities' places, about twice as many fresh starts of the same kinds found nothing lower by more than about 0.01 eV, but other kinds of start often did. The functionals' spread is no bound on the error. Every guest between the sites also had a separate search, which began with it in a host atom's place. That found a lower form for about one in twelve, all in compounds, and their records give that form or tell of it. About half of all the guests between the sites also had a wider search in VASP, which led to a form lower than ours for about 4% of them, so some of the rest probably have one too. Where H, B, C, N, O, F, P, S, Cl or Ar stands for a host atom, it was also searched from farther off that site. That found a lower form or pair at about one site in five, as their records say. Other guests had that search only in a few roomy hosts. About 600 of the searched sites also had a wider search in VASP, which led to a still lower form or pair at about 4% of them, so some of the rest probably have one too.", "lab check": "This method passed its lab check on elemental metals. The main method differed from the measured residual resistivities of 67 solutes and vacancies, in 12 elemental metals, by 30% on average, where our limit for passing is 35%. The 6 vacancies were off by a factor of 1.6 on average (5 too high), and the 12 solutes in cobalt by a factor of 1.6 on average (11 too low). The worst was a magnetic solute, too low by a factor of 4.9 in r²SCAN, but within a quarter in three other functionals. The main method differed from 6 less certain values, among them Ru's only two, by a factor of 2.3 on average. We found no measurement for Rh, Ir or a compound.", "host": {"formula": "Ru", "structure": "hcp", "space group": "P6_3/mmc (194)", "a, b and c in r²SCAN, Å": [2.705, 2.705, 4.264]}, "defects": [{"defect": "Cl between the sites", "the added resistivity in the dilute limit, in µΩ·cm per at.%, as a mean over directions": {"r²SCAN": 9.03, "PBEsol": 9.01, "RPBE": 9.17, "LAK": 9.32}, "the methods' range, as % of their mean": 3, "that resistivity along each axis, in r²SCAN": {"a": 9.79, "c": 7.52}, "that resistivity from the small cell, in r²SCAN": {"relaxed": 9.28}, "the relaxed defect, in r²SCAN": {"nearest atoms' distances from it, Å (and those of their sites in the perfect crystal)": ["3 Ru at 2.11 (1.78)", "3 Ru at 2.20 (2.01)"], "largest move of a host atom, Å": 0.33, "swelling of the crystal at a fixed number of sites, Å³, from the stress": 19.7, "Bader charge, e": -0.64}, "search": {"starts": 4, "of which ended in this form": 3, "next lowest ends, in r²SCAN": [{"eV higher, in the large cell": 0.06, "nearest atoms": {"Ru": 4}, "shortest distance, Å": 2.06}]}}, {"defect": "Cl on the Ru site", "the added resistivity in the dilute limit, in µΩ·cm per at.%, as a mean over directions": {"r²SCAN": 9.51, "PBEsol": 9.46, "RPBE": 9.54, "LAK": 9.72}, "the methods' range, as % of their mean": 3, "that resistivity along each axis, in r²SCAN": {"a": 10.4, "c": 7.62}, "that resistivity from the small cell, in r²SCAN": {"relaxed": 9.43, "with the host's atoms left on their sites": 8.66}, "the relaxed defect, in r²SCAN": {"nearest atoms' distances from it, Å (and those of their sites in the perfect crystal)": ["3 Ru at 2.31 (2.23)", "6 Ru at 2.82 (2.76)"], "largest move of a host atom, Å": 0.09, "distance from the site's middle, Å": 0.53, "swelling of the crystal at a fixed number of sites, Å³, from the stress": 4.5, "Bader charge, e": -0.49}, "search": {"starts": 2, "of which ended in this form": 2}}], "where it sits": {"about": "Each place's energy over the lowest one's, in eV, with any host atom that it replaces returned to the crystal. Vibrations are left out, and this doesn't say how much dissolves.", "between the sites": {"r²SCAN": 2.97, "PBEsol": 2.96, "RPBE": 2.85}, "on the Ru site": {"r²SCAN": 0.0, "PBEsol": 0.0, "RPBE": 0.0}}, "series": ["The resistivity of Cl between the sites in conductors for wiring", "The resistivity of foreign atoms between the sites of Ru", "The resistivity of Cl in place of an atom in conductors for wiring", "The resistivity of foreign atoms on the Ru site of Ru"], "structures, in r²SCAN": {"crystal": {"primitive vectors, Å": [[2.7045, 0.0, 0.0], [-1.3523, 2.3422, 0.0], [0.0, 0.0, 4.2635]], "atoms, Å": ["Ru 0 1.5615 1.0659", "Ru 1.3523 0.7807 3.1976"], "supercell, in primitive vectors": [[3, -3, 0], [-3, -6, 0], [0, 0, -4]]}, "Cl between the sites": {"place in the crystal, Å": [0.0, 0.0, -0.206], "nearest atoms, from there": ["Cl 0 0 0", "Ru 1.621 0.936 -0.975", "Ru 0 -1.871 -0.975", "Ru -1.621 0.936 -0.975", "Ru 1.496 -0.863 1.366", "Ru 0 1.727 1.366", "Ru -1.496 -0.863 1.366", "Ru 0 3.174 -0.884", "Ru 2.749 -1.587 -0.884", "Ru -2.749 -1.587 -0.884", "Ru 1.365 -0.788 -3.018", "Ru 0 1.576 -3.018", "Ru -1.365 -0.788 -3.018", "Ru 2.758 1.592 1.3", "Ru 0 -3.184 1.3", "Ru -2.758 1.592 1.3", "Ru 1.367 0.789 3.437", "Ru 0 -1.579 3.437", "Ru -1.367 0.789 3.437", "Ru 4.112 0.791 -0.86", "Ru 2.741 3.166 -0.86", "Ru 1.371 -3.957 -0.86", "Ru -1.371 -3.957 -0.86", "Ru -4.112 0.791 -0.86", "Ru -2.741 3.166 -0.86"]}, "Cl on the Ru site": {"place in the crystal, Å": [0.0, 1.561, 1.066], "nearest atoms, from there": ["Cl 0 0 0.534", "Ru 0 1.563 -2.167", "Ru 1.353 -0.781 -2.167", "Ru -1.353 -0.781 -2.167", "Ru 0 1.638 2.169", "Ru 1.419 -0.819 2.169", "Ru -1.419 -0.819 2.169", "Ru 2.769 0.003 -0.019", "Ru 1.387 2.396 -0.019", "Ru -1.387 2.396 -0.019", "Ru 1.382 -2.399 -0.019", "Ru -1.382 -2.399 -0.019", "Ru -2.769 0.003 -0.019", "Ru 2.694 1.556 -2.13", "Ru 0 -3.111 -2.13", "Ru -2.694 1.556 -2.13", "Ru 2.709 1.564 2.126", "Ru 0 -3.128 2.126", "Ru -2.709 1.564 2.126", "Ru 0 0 -4.246", "Ru 0 0 4.28"]}}, "run_times": ["r²SCAN relaxation of the perfect crystal in our DFT code (2 atoms): 9 s on 8 vCPUs (AMD EPYC).", "r²SCAN relaxations from several starts, without symmetry, in our DFT code, 2 runs (72 to 73 atoms): 810 to 1,687 s each on 16 vCPUs (AMD EPYC).", "r²SCAN relaxation in our DFT code, 3 runs (216 to 217 atoms): 360 to 640 s each on 16 vCPUs (AMD EPYC).", "r²SCAN search for lower electronic states in our DFT code, 2 runs (72 to 73 atoms): 744 to 869 s each on 16 vCPUs (AMD EPYC).", "PBEsol stresses of the perfect crystal, for its volume, in our DFT code (2 atoms): 14 s on 8 vCPUs (AMD EPYC).", "PBEsol search for lower electronic states in our DFT code, 2 runs (72 to 73 atoms): 401 to 402 s each on 16 vCPUs (AMD EPYC).", "RPBE stresses of the perfect crystal, for its volume, in our DFT code (2 atoms): 15 s on 8 vCPUs (AMD EPYC).", "RPBE search for lower electronic states in our DFT code, 2 runs (72 to 73 atoms): 388 to 448 s each on 16 vCPUs (AMD EPYC).", "r²SCAN residual resistivity in our DFT code, in which at least one calculation stopped for want of memory, 2 runs: 291 to 339 s each on 16 vCPUs (AMD EPYC).", "r²SCAN residual resistivity in our DFT code, 2 runs (216 to 217 atoms): 28 to 29 s each on one H200.", "PBEsol residual resistivity in our DFT code, in which at least one calculation stopped for want of memory, 2 runs: 220 to 256 s each on 16 vCPUs (AMD EPYC).", "PBEsol residual resistivity in our DFT code, 2 runs (216 to 217 atoms): 22 to 29 s each on one H200.", "RPBE residual resistivity in our DFT code, in which at least one calculation stopped for want of memory, 2 runs: 223 to 294 s each on 16 vCPUs (AMD EPYC).", "RPBE residual resistivity in our DFT code, 2 runs (216 to 217 atoms): 24 to 25 s each on one H200.", "LAK stresses of the perfect crystal, for its volume, in our DFT code (2 atoms): 19 s on 8 vCPUs (AMD EPYC).", "LAK residual resistivity in our DFT code, in which at least one calculation stopped for want of memory, 2 runs: 239 to 341 s each on 16 vCPUs (AMD EPYC).", "LAK residual resistivity in our DFT code, 2 runs (216 to 217 atoms): 27 to 31 s each on one H200.", "r²SCAN residual resistivity in our DFT code, 3 runs (72 to 73 atoms): 99 to 141 s each on 16 vCPUs (AMD EPYC).", "r²SCAN single point on the perfect supercell in our DFT code, 2 runs (72 to 216 atoms): 18 to 37 s each on 16 vCPUs (AMD EPYC).", "PBEsol single point on the perfect supercell in our DFT code (216 atoms): 38 s on 16 vCPUs (AMD EPYC).", "RPBE single point on the perfect supercell in our DFT code (216 atoms): 33 s on 16 vCPUs (AMD EPYC).", "r²SCAN stresses of the perfect crystal, for its volume, in our DFT code (2 atoms): 17 s on 8 vCPUs (AMD EPYC)."]}